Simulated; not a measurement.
{"formula": "LaMn2Si3", "space_group": "Cmcm", "property": "plasma frequency and Fermi velocity", "method": {"name": "r²SCAN", "program": "The DFT code and BoltzTraP2 26.3.1", "known_error": "In our tests on 28 metals, its plasma frequencies missed the measured ones by 13% in the median and were mostly too high, most of all in the magnets Fe and FeSn, at 1.7 and 2.6 times the measured."}, "notes": ["BoltzTraP2 interpolated the bands from 1638 irreducible k-points. The sums over the Fermi surface are at 300 K, without spin–orbit coupling. The plasma frequency is Drude's, unscreened. All electrons are taken to have one mean free path λ, which isn't calculated. Correlations that make electrons heavier are left out.", "These are the figures of the magnetic order that is given, and can change much with that order.", "The remaining notes are on the crystal's structure and ground state.", "r²SCAN can give a metal moments that are too large, or that the real one lacks, and can choose the wrong order."], "values": {"plasma_frequency_eV": 1.9, "rms_fermi_velocity_1e5_m_per_s": 2.58, "resistivity_times_mean_free_path_1e-16_ohm_m2": 38.5, "lowest_plasma_frequency_eV": 1.47, "highest_plasma_frequency_eV": 2.13, "resistivity_times_mean_free_path_along_best_axis_1e-16_ohm_m2": 29.8, "resistivity_times_mean_free_path_along_worst_axis_1e-16_ohm_m2": 58.3}, "structure": {"cell": {"a": 9.935, "b": 7.624, "c": 5.121}, "sites": [["La", "4c", 0, 0.1674, 0.25], ["Mn", "8e", 0.3038, 0, 0], ["Si", "4c", 0, 0.5797, 0.25], ["Si", "8g", 0.1949, 0.7761, 0.25]], "relaxed_in": "r²SCAN", "starting_structure": "a calculated one from the Alexandria database"}, "ground_state": {"method": "r²SCAN", "program": "dft", "energy_above_hull_meV_per_atom": 65, "magnetic_order": "antiferromagnetic"}, "notes_on_the_results": {"notes": ["The plasma frequency is 2.13 eV along b, 2.03 along c and 1.47 along a, with a root mean square of 1.90. On their own k-mesh, these sums have 0.34 states per eV and atom at the Fermi level.", "The resistivity times λ is 29.8 × 10⁻¹⁶ Ω m² along b, 36.6 along c and 58.3 along a, with a harmonic mean of 38.5."]}, "run_times": {"this_property": ["r²SCAN single point with band energies, 13 runs (24 atoms, 240 k-points, spin-polarised): from 41 s (bands at 45 k-points) to 2.0 min (bands at 320 k-points) on 16 vCPUs (AMD EPYC), summing to 19 min.", "BoltzTraP2, band interpolation and Boltzmann transport, 5 runs (24 atoms): from 6 s (24 bands, 45 irreducible k-points) to 37 s (24 bands, 1,638 irreducible k-points) on 4 vCPUs (AMD EPYC), summing to 66 s.", "Together these used 5.0 vCPU-hours."]}}